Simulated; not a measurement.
{"material": "amorphous SiO₂/largely crystalline HfO₂ with an oxide layer of 50% Dy and 50% Lu", "family": "dipole layers between amorphous silica and largely crystalline hafnia", "design": {"dopant": "Lu", "codopant": "Dy", "share": 50}, "added_cations_1e14_per_cm2": {"Dy": 3.63, "Lu": 3.63}, "method": "Learned potentials made this structure. NEP89 quenched the two films, and PET-MAD relaxed them, and then, with every mass set to 25 u, melted the middle of the stack at 5000 K, held it at 3200 K for 4.5 ps, cooled it to 1400 K in 9 ps and then to 100 K, and relaxed it. r²SCAN in our DFT code at 500 eV (PAW, Γ point, dipole correction) then relaxed it for up to 12 steps, towards 0.12 eV/Å. Atoms tagged 0 stayed where the potentials put them, and those tagged 2 moved as one body. The undoped stacks' and crystalline oxides' values were calculated beforehand in our DFT code, with the same PAW files. A threshold shift is the vacuum step of a blank, which is the same stack with a layer of HfO₂, less this stack's. The learned potential is poor for open 4f shells, so it melted Y in place of Dy, and only the DFT relaxation tells the two apart. There Dy is trivalent, with its 4f electrons held in the core, so their levels are left out of the gap.", "check_against_measurements": "This method missed its check: for six elements, differences between mean shifts were 0.32 V off, where 0.25 was allowed and predicting no change gives 0.44. That supports a large change's direction, and not its size. The other quantities are unchecked. Measured with Dy alone, in other stacks: about −0.25 V from a 1 nm cap, of which an unknown share reached the interface (Van Elshocht et al., Journal of Vacuum Science and Technology B 27, 209, 2009). No measured shift was compared for Lu.", "limits": "There is no silicon channel, gate metal or fixed charge, and the layer was put at the interface by hand. The potentials have no explicit long-range electrostatics. PET-MAD's energies favour large dipoles more than r²SCAN's do, so it probably exaggerates differences between layers. The slab's free faces can set its gap. The melt's height is fixed by an assumed volume for each oxide, which the added thickness mostly repeats.", "note": "This is one small glass. Its step scatters from glass to glass by 0.6 to 1.2 V, depending on the layer, so only the mean of many is a prediction. A state's shares are as our DFT code divides it among the atoms, and another division would give other shares.", "caution": "Some of these results are doubtful; see the notes after them.", "zero_of_the_shifts": "The blank only adds HfO₂ to HfO₂, which should shift nothing, yet its vacuum step lies 0.26 ± 0.05 V from that of the stack with no layer, for an unknown cause. So the zero of these shifts is unsure by about that much, and those from the blank were mostly more negative than the measured ones.", "threshold_shift_of_all_cells_V": {"mean": -0.386, "standard_error": 0.072, "cells": 128, "mean_from_the_stack_with_no_layer": -0.121}, "r2SCAN": {"vacuum_step_hafnia_less_silica_eV": -0.966, "slab_gap_eV": 4.284, "highest_filled_state_shares": {"Si": 0.0, "O": 0.95, "Hf": 0.05, "Lu": 0.0, "Dy": 0.0}, "lowest_empty_state_shares": {"Si": 0.01, "O": 0.57, "Hf": 0.29, "Lu": 0.05, "Dy": 0.08}, "threshold_shift_V": -0.887, "largest_force_left_eV_per_angstrom": 0.057, "dopants": {"Dy": {"effective_coordination_number": 5.83, "oxygen_bond_angstrom": 2.288, "share_of_its_oxygens_on_Si": 0.41, "share_of_its_oxygens_on_Hf": 0.73}, "Lu": {"effective_coordination_number": 5.2, "oxygen_bond_angstrom": 2.192, "share_of_its_oxygens_on_Si": 0.67, "share_of_its_oxygens_on_Hf": 0.33}}, "Si_O_Si_bridges": 40, "oxygens_on_one_Si": 16, "O_O_bonds": 0}, "structure_from_the_learned_potentials": {"cell_angstrom": [10.5, 10.5, 29.0], "elements": "Si Si Si O O O O O Si O O O O O O O O O Si O Si O O O Si O O O O O Si O Si O O Si Si O Si Si Si O O O Si O O O Si O O Si O Si Si O O O O O O O O Si O O O Si Si O Si Si Hf O O Hf Hf O Hf O O O O O O Hf O Hf O Hf Hf O O Hf Hf O O O O Hf O O Hf O O O O Hf Hf Hf O Hf O O O O O Hf O O O O O Hf O Hf Hf O Hf O O O Hf O Hf O O O O O Hf O O O Lu O Lu Lu O Dy O O Lu O O O O O Dy O Dy O Dy O", "tags": "10100011001001011011010010101011010110001111011001101101000110010101100012212221222112122222121212221112112111221111212111212122111122222121112111111111111111111111", "positions_angstrom": [[5.157, 7.853, 11.334], [5.356, 6.507, 5.828], [5.462, 1.727, 9.148], [4.18, 5.397, 5.667], [1.628, 4.806, 5.595], [1.114, 8.47, 7.762], [5.928, 0.417, 9.957], [3.328, 1.75, 14.549], [8.049, 5.33, 6.04], [6.78, 2.412, 8.493], [1.768, 6.338, 13.69], [6.089, 2.103, 5.976], [2.906, 4.525, 7.891], [5.223, 4.202, 12.357], [0.042, 10.028, 5.963], [8.643, 2.336, 12.664], [2.901, 9.553, 15.227], [6.75, 5.894, 5.234], [2.817, 5.6, 9.14], [5.481, 9.365, 12.02], [1.043, 8.726, 6.17], [5.538, 7.952, 9.751], [2.514, 9.02, 5.61], [9.442, 9.755, 8.296], [0.362, 1.892, 9.473], [4.476, 9.098, 7.514], [1.496, 1.017, 10.21], [7.927, 3.803, 6.548], [7.832, 0.037, 11.706], [8.487, 1.21, 6.745], [0.2, 4.884, 10.458], [3.387, 4.439, 14.672], [0.017, 8.71, 8.92], [1.374, 5.833, 9.849], [3.513, 2.834, 5.954], [2.701, 3.136, 13.959], [0.194, 6.357, 13.309], [0.571, 7.324, 5.509], [4.574, 1.642, 6.327], [4.758, 7.742, 8.348], [6.238, 0.229, 11.518], [9.384, 1.564, 10.128], [5.595, 1.308, 12.518], [10.059, 5.59, 14.651], [0.358, 5.767, 5.948], [0.695, 3.394, 10.013], [0.644, 9.12, 10.347], [5.62, 6.753, 7.41], [9.351, 6.058, 8.474], [3.683, 4.962, 10.388], [9.257, 4.99, 9.677], [4.083, 9.208, 5.933], [4.655, 2.617, 10.208], [3.645, 8.184, 15.718], [9.804, 0.37, 7.167], [9.599, 7.438, 9.237], [4.896, 7.964, 5.209], [0.142, 5.61, 7.569], [4.504, 1.344, 7.932], [10.385, 0.381, 12.238], [3.641, 7.468, 11.574], [0.369, 1.413, 7.872], [4.37, 0.25, 5.509], [4.135, 3.671, 11.29], [9.456, 5.36, 5.213], [1.162, 3.241, 14.466], [3.315, 7.041, 8.514], [1.17, 10.337, 11.291], [9.049, 1.121, 11.657], [8.207, 6.273, 7.36], [3.06, 4.377, 6.268], [7.349, 2.369, 6.956], [10.065, 7.369, 18.484], [9.918, 5.15, 23.735], [6.421, 7.957, 23.79], [6.601, 0.422, 16.31], [1.171, 9.108, 23.36], [9.92, 10.4, 23.736], [8.168, 3.858, 23.364], [8.131, 9.591, 15.235], [1.17, 7.638, 21.969], [1.168, 5.114, 21.777], [2.918, 5.15, 23.731], [10.04, 7.849, 13.425], [0.234, 0.42, 15.419], [2.92, 1.275, 22.261], [9.93, 0.841, 19.945], [8.172, 9.107, 23.364], [6.416, 2.708, 23.791], [6.419, 1.271, 22.266], [1.169, 3.858, 23.359], [8.167, 2.387, 21.977], [4.79, 1.016, 17.288], [2.92, 6.524, 22.261], [8.036, 4.893, 19.735], [4.678, 10.364, 21.778], [1.098, 8.489, 19.153], [2.92, 7.96, 23.786], [4.675, 5.115, 21.779], [4.67, 3.858, 23.361], [2.953, 3.832, 19.414], [8.584, 8.564, 19.089], [1.375, 0.002, 19.546], [8.17, 7.637, 21.975], [1.146, 1.404, 17.98], [9.624, 3.535, 16.561], [8.169, 5.111, 21.781], [9.985, 9.103, 15.066], [8.032, 10.444, 19.509], [9.878, 2.291, 18.126], [4.672, 7.639, 21.973], [9.917, 1.272, 22.264], [2.778, 6.369, 20.111], [8.363, 5.886, 18.009], [7.423, 4.509, 14.696], [4.648, 8.598, 19.5], [8.169, 10.362, 21.781], [3.169, 7.703, 18.5], [6.419, 5.148, 23.738], [0.954, 5.728, 17.962], [5.597, 10.014, 14.86], [9.945, 6.212, 20.175], [1.168, 10.364, 21.777], [8.478, 5.468, 15.927], [9.923, 7.96, 23.787], [4.723, 0.058, 19.192], [4.673, 9.108, 23.362], [1.167, 2.387, 21.97], [1.292, 4.85, 19.713], [7.383, 1.848, 15.193], [6.573, 9.802, 18.132], [6.533, 6.302, 20.124], [6.421, 6.522, 22.265], [4.67, 2.389, 21.972], [9.919, 6.523, 22.263], [6.42, 10.398, 23.74], [2.921, 10.401, 23.73], [7.198, 6.996, 15.933], [2.918, 2.71, 23.785], [10.083, 7.77, 16.496], [4.701, 4.818, 19.668], [3.021, 0.934, 20.154], [9.92, 2.71, 23.788], [6.37, 0.909, 20.145], [6.693, 2.995, 13.495], [6.045, 6.961, 12.361], [3.926, 6.019, 13.073], [3.959, 10.488, 13.489], [6.424, 3.815, 19.365], [9.695, 2.214, 14.724], [2.386, 10.077, 12.237], [2.531, 7.232, 16.45], [2.702, 0.769, 16.505], [4.583, 6.116, 18.214], [2.891, 3.22, 12.299], [10.446, 5.399, 11.987], [4.433, 7.506, 14.481], [4.656, 8.373, 16.948], [6.42, 7.545, 18.123], [8.316, 1.121, 17.829], [1.572, 5.334, 15.739], [2.833, 9.869, 18.161], [6.596, 8.16, 14.219], [9.888, 3.702, 19.515]]}, "structure_after_r2SCAN": {"cell_angstrom": [10.5, 10.5, 29.0], "elements": "Si Si Si O O O O O Si O O O O O O O O O Si O Si O O O Si O O O O O Si O Si O O Si Si O Si Si Si O O O Si O O O Si O O Si O Si Si O O O O O O O O Si O O O Si Si O Si Si Hf O O Hf Hf O Hf O O O O O O Hf O Hf O Hf Hf O O Hf Hf O O O O Hf O O Hf O O O O Hf Hf Hf O Hf O O O O O Hf O O O O O Hf O Hf Hf O Hf O O O Hf O Hf O O O O O Hf O O O Lu O Lu Lu O Dy O O Lu O O O O O Dy O Dy O Dy O", "tags": "10100011001001011011010010101011010110001111011001101101000110010101100012212221222112122222121212221112112111221111212111212122111122222121112111111111111111111111", "positions_angstrom": [[5.377, 7.7, 11.259], [5.356, 6.507, 5.828], [5.514, 1.633, 9.12], [4.18, 5.397, 5.667], [1.628, 4.806, 5.595], [1.114, 8.47, 7.762], [6.061, 0.304, 9.846], [3.622, 1.519, 14.428], [8.049, 5.33, 6.04], [6.78, 2.412, 8.493], [1.987, 6.116, 13.558], [6.089, 2.103, 5.976], [2.906, 4.525, 7.891], [5.353, 4.046, 12.253], [0.042, 10.028, 5.963], [8.737, 2.218, 12.587], [3.232, 9.252, 15.105], [6.75, 5.894, 5.234], [2.86, 5.58, 9.145], [5.702, 9.208, 11.915], [1.043, 8.726, 6.17], [5.642, 7.908, 9.675], [2.514, 9.02, 5.61], [9.442, 9.755, 8.296], [0.457, 1.862, 9.444], [4.476, 9.098, 7.514], [1.6, 0.99, 10.174], [7.927, 3.803, 6.548], [8.02, -0.115, 11.562], [8.487, 1.21, 6.745], [0.261, 4.826, 10.393], [3.64, 4.202, 14.586], [0.017, 8.71, 8.92], [1.419, 5.825, 9.844], [3.513, 2.834, 5.954], [2.937, 2.901, 13.89], [0.405, 6.17, 13.227], [0.571, 7.324, 5.509], [4.574, 1.642, 6.327], [4.758, 7.742, 8.348], [6.425, 0.072, 11.392], [9.492, 1.524, 10.092], [5.777, 1.129, 12.406], [10.3, 5.379, 14.561], [0.358, 5.767, 5.948], [0.792, 3.371, 9.912], [0.672, 9.12, 10.332], [5.62, 6.753, 7.41], [9.351, 6.058, 8.474], [3.734, 4.867, 10.362], [9.299, 4.967, 9.66], [4.083, 9.208, 5.933], [4.678, 2.454, 10.191], [4.012, 7.9, 15.597], [9.804, 0.37, 7.167], [9.604, 7.434, 9.243], [4.896, 7.964, 5.209], [0.142, 5.61, 7.569], [4.504, 1.344, 7.932], [10.531, 0.371, 12.232], [3.861, 7.358, 11.557], [0.369, 1.413, 7.872], [4.37, 0.25, 5.509], [4.215, 3.548, 11.226], [9.456, 5.36, 5.213], [1.41, 2.997, 14.416], [3.315, 7.041, 8.514], [1.295, 10.306, 11.254], [9.172, 1.028, 11.588], [8.207, 6.273, 7.36], [3.06, 4.377, 6.268], [7.349, 2.369, 6.956], [10.46, 7.007, 18.336], [10.344, 4.684, 23.528], [6.847, 7.491, 23.584], [6.953, 0.112, 16.16], [1.597, 8.642, 23.152], [10.346, 9.934, 23.529], [8.594, 3.392, 23.157], [8.448, 9.336, 15.128], [1.596, 7.172, 21.762], [1.594, 4.648, 21.57], [3.344, 4.685, 23.524], [10.283, 7.668, 13.33], [0.512, 0.208, 15.339], [3.346, 0.809, 22.054], [10.337, 0.433, 19.743], [8.597, 8.641, 23.157], [6.842, 2.242, 23.584], [6.844, 0.805, 22.059], [1.595, 3.392, 23.152], [8.593, 1.921, 21.77], [5.164, 0.682, 17.159], [3.346, 6.059, 22.054], [8.45, 4.478, 19.523], [5.104, 9.898, 21.571], [1.5, 8.095, 19.018], [3.346, 7.495, 23.579], [5.101, 4.649, 21.572], [5.096, 3.392, 23.154], [3.369, 3.444, 19.144], [8.955, 8.163, 18.928], [1.778, -0.394, 19.371], [8.596, 7.172, 21.768], [1.57, 1.058, 17.833], [9.882, 3.184, 16.385], [8.594, 4.645, 21.574], [10.304, 8.884, 14.986], [8.441, 10.05, 19.314], [10.271, 1.885, 17.886], [5.098, 7.173, 21.766], [10.343, 0.806, 22.057], [3.2, 5.933, 19.911], [8.749, 5.552, 17.842], [7.561, 4.327, 14.572], [5.049, 8.181, 19.335], [8.595, 9.896, 21.574], [3.572, 7.308, 18.333], [6.845, 4.682, 23.531], [1.334, 5.366, 17.784], [5.922, 9.739, 14.698], [10.362, 5.786, 19.979], [1.594, 9.898, 21.57], [8.732, 5.13, 15.793], [10.348, 7.494, 23.58], [5.136, -0.36, 19.027], [5.099, 8.642, 23.155], [1.593, 1.921, 21.763], [1.703, 4.43, 19.504], [7.633, 1.609, 15.074], [6.952, 9.437, 17.963], [6.93, 5.861, 19.931], [6.847, 6.056, 22.058], [5.096, 1.923, 21.765], [10.345, 6.057, 22.056], [6.846, 9.932, 23.533], [3.347, 9.935, 23.523], [7.594, 6.766, 15.812], [3.343, 2.245, 23.578], [10.541, 7.568, 16.391], [5.129, 4.426, 19.434], [3.434, 0.522, 19.966], [10.346, 2.244, 23.581], [6.786, 0.507, 19.957], [6.809, 2.786, 13.451], [6.336, 6.79, 12.174], [4.119, 5.818, 12.973], [4.205, 10.215, 13.365], [6.844, 3.425, 19.081], [9.955, 1.921, 14.541], [2.525, 9.998, 12.165], [2.922, 6.908, 16.298], [3.116, 0.472, 16.411], [5.002, 5.747, 18.005], [3.011, 3.053, 12.237], [10.54, 5.221, 11.948], [4.791, 7.242, 14.346], [5.055, 8.056, 16.797], [6.822, 7.189, 17.963], [8.718, 0.71, 17.623], [1.829, 5.084, 15.608], [3.227, 9.478, 17.989], [6.938, 7.887, 14.08], [10.294, 3.287, 19.279]]}, "notes_on_the_results": {"known_limit": "Where our DFT code holds a lanthanide's 4f shell in the core, it uses pslibrary's PAW files with an added f projector. That projector was set by agreement with VASP, so a repeat in VASP isn't wholly independent. "}, "run_times": ["melt and quench of 2 cells with the learned potential PET-MAD, 64 runs (164 atoms): 3,044 to 5,144 s each on 4 vCPUs (AMD EPYC).", "r²SCAN relaxation in our DFT code, 128 runs (164 atoms): 127 to 1,263 s each on 16 vCPUs (AMD EPYC, Intel Xeon).", "HSE06 single point in our DFT code, 4 runs (164 atoms): 567 to 900 s each on 16 vCPUs (AMD EPYC)."]}